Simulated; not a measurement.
{"formula": "Gd4RhIn", "space_group": "F-43m", "property": "Bader charges", "method": {"name": "r²SCAN, with Bader's analysis of the density", "program": "our DFT code", "known_error": "In our tests on over 100 crystals, our DFT code's and VASP's mean charges of an element differed by 0.01 e in the median, and by about 0.3 e at most, in perchlorates, where our DFT code's match a calculation with all the electrons."}, "notes": ["Sites are numbered by element in the order of the structure's list, and are given only where an element's atoms differ by 0.05 e or more.", "A Bader charge is not an oxidation state: in a salt it's usually smaller, and in an alloy it also counts how the atoms share the space.", "Our own script averages the atoms' charges, and gives any maximum of the density on a bond between two like atoms of a non-metal or metalloid to those atoms.", "Electrons between the atoms, as in an electride, count as an atom's unless the density has a maximum there.", "The remaining notes are on the crystal's structure and ground state.", "r²SCAN can choose the wrong magnetic order in a metal."], "caution": "The crystal's structure or ground state is in some doubt; see the notes after the results.", "structure": {"cell": {"a": 13.763}, "sites": [["Gd", "16e", 0.0989, 0.0989, 0.0989], ["Gd", "24f", 0.3117, 0, 0], ["Gd", "24g", 0.5589, 0.25, 0.25], ["Rh", "16e", 0.8918, 0.8918, 0.8918], ["In", "16e", 0.3319, 0.3319, 0.3319]], "relaxed_in": "r²SCAN", "starting_structure": "a calculated one from the Open Quantum Materials Database"}, "values": {"mean_charges_e": {"Gd": 0.92, "Rh": -2.29, "In": -1.4}, "charges_of_unlike_sites_e": {"Gd1": 1.18, "Gd2": 0.68, "Gd3": 0.99}, "mean_basin_volumes_Å3": {"Gd": 24.2, "Rh": 31.8, "In": 34.4}}, "ground_state": {"method": "r²SCAN", "program": "our DFT code", "energy_above_hull_meV_per_atom": 0, "magnetic_order": "ferrimagnetic"}, "notes_on_the_results": {"notes": ["The remaining notes are on the crystal's structure and ground state.", "In its magnetic order, a distortion shifts atoms by up to 0.03 Å, which is averaged out in the structure that is given."]}, "run_times": {"this_property": ["Our DFT code, r²SCAN single point with Bader charges (24 atoms, 6×6×6 k-mesh, spin-polarised): 8.9 min on 16 vCPUs (AMD EPYC)."]}}